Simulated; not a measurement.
{"material": "NbGe₂ on ZnO(0001)", "family": "contacts to zinc oxide and gallium oxide", "design": {"semiconductor": "ZnO", "face": "(0001)", "contact": "NbGe2"}, "name": "NbGe₂ on ZnO(0001)", "semiconductor": "ZnO", "semiconductor_face": "(0001)", "contact": "NbGe2", "contact_structure": "CrSi₂ type", "contact_space_group": "P6_222", "spin": "none, so any magnetic order is left out", "terminating_element": null, "segregated_element": null, "method": "Periodic cells of alternating semiconductor and contact, each with two interfaces and its own orientation of the contact, which takes the strain. The learned potential PET-MAD chose each cell's endings and arrangement. Our DFT code then relaxed all but the semiconductor's middle in r²SCAN (PAW, 480 eV). A barrier joins r²SCAN's Fermi level to the bulk's HSE06 band edges through the electrostatic potential in that middle, with spin–orbit coupling in the valence edge. It is the named face's, and the interface energy is the mean of that face's and the opposite one's. The interface energy is against the bulk semiconductor and the strained contact, whose strain energy is the learned potential's, at the chemical potentials given, which are in the middle of any range that is left free, and against the pure element for any added atoms. That with no reservoir has each cell at the potentials that favour it least, of those that the two crystals allow. A relaxation has settled once its forces are under 0.12 eV/Å and the next step promises under 0.03 eV, or once they are under 0.35 eV/Å and two steps have gained under 0.03 eV.", "check_against_measurements": {"summary": "This method failed its comparison with measurements on such contacts. Against published electron barriers of 28 contacts on ZnO and β-Ga₂O₃, it was 0.57 eV off (root mean square), and 0.28 eV too low on average. The difference between two contacts was 0.75 eV off, which is worse than the 0.25 eV of predicting none, as it makes barriers vary with the metal far more than measured ones do. Compounds and interface energies are unchecked. That comparison came before the search was made to favour stoichiometric faces, and a rerun of most of its cases was still worse than predicting none. The calculated gaps of ZnO and β-Ga₂O₃ are only 2.50 and 4.19 eV, against a measured 3.35 (as quoted in Allen's thesis, University of Canterbury, 2008) and 4.88 (as quoted by Mock et al., Physical Review B 96, 245205, 2017), so hole barriers are probably too low. So these values are this method's, and aren't known to be a real contact's.", "properties": {}}, "notes": ["on this polar face the barrier is rough, as the potential's slope in the semiconductor's middle is followed in a straight line to the face", "every interface is clean and at 0 K; the search lets the outer 3 to 4 Å of each crystal mix, which for a reactive metal can take up most or all of the contact, as that may be only 11 Å thick", "the search is short and can miss the lowest arrangement, and the barriers have no image lowering or band bending", "the k-mesh is shifted to leave out the zone's centre, so states at a band's very edge aren't sampled; a negative barrier means that the Fermi level lies in the band, and its size is rough", "VASP supplied the band edges' small steps from the k-mesh to the true extrema, and the spin–orbit shift", "in choosing the cells, any more or less O than a stoichiometric face has was priced at whichever end of the semiconductor's range of chemical potentials favours it least", "the search could add or remove outer atoms, so the element that meets the contact needn't be the one that usually ends this face"], "caution": "Some of these results are doubtful; see the notes after them.", "electron_barrier_eV": -0.8, "hole_barrier_eV": 3.3, "hse06_band_gap_eV": 2.5, "interface_energy_J_per_m2": 1.33, "interface_energy_with_no_reservoir_J_per_m2": 1.99, "values_are": "means over the cells", "cells_without_a_result": 0, "barrier_standard_error_eV": 0.19, "barrier_standard_error_is": "from the 0.27 eV by which such a contact's cells usually scatter", "chemical_potentials_against_the_elements_eV": {"Zn": -1.64, "O": -1.64, "Nb": -0.49, "Ge": -0.25}, "cells": [{"contact_face": "(0001)", "contact_strains_percent": [-0.6, -0.6], "area_angstrom2": 63.6, "formula": "Ge36Nb19O63Zn62", "electron_barrier_eV": -0.97, "hole_barrier_eV": 3.47, "interface_energy_J_per_m2": 1.64, "rough_electron_barrier_at_the_opposite_face_eV": 0.41, "k_mesh": [4, 4, 1], "largest_force_eV_per_angstrom": 0.09, "relaxation_settled": true, "thickest_mixed_layer_angstrom": 0.1, "contact_atoms": 55, "contact_atoms_over_3.6_angstrom_from_the_semiconductors": 36, "structure_from_the_learned_potential": {"lattice_angstrom": [[-1.619, -8.415, 0.0], [6.478, -5.61, 0.0], [-2.417, -2.559, 37.723]], "species": ["Nb", "Nb", "Ge", "Nb", "Ge", "Ge", "Ge", "Ge", "Ge", "Ge", "Ge", "Nb", "Nb", "Ge", "Nb", "Ge", "Ge", "Ge", "O", "O", "O", "O", "O", "Zn", "O", "Zn", "Zn", "O", "Zn", "Zn", "Zn", "Zn", "O", "O", "O", "O", "O", "O", "O", "Zn", "Zn", "Zn", "Zn", "Zn", "Zn", "Zn", "O", "O", "O", "O", "O", "O", "O", "Zn", "Zn", "Zn", "Zn", "Zn", "Zn", "Zn", "O", "O", "O", "O", "O", "O", "O", "Zn", "Zn", "Zn", "Zn", "Zn", "Zn", "Zn", "O", "O", "O", "O", "O", "O", "O", "Zn", "Zn", "Zn", "Zn", "Zn", "Zn", "Zn", "O", "O", "O", "O", "O", "O", "O", "Zn", "Zn", "Zn", "Zn", "Zn", "Zn", "Zn", "O", "O", "O", "O", "O", "O", "O", "Zn", "Zn", "Zn", "Zn", "Zn", "Zn", "Zn", "Zn", "Zn", "Zn", "Zn", "O", "O", "O", "O", "Zn", "Zn", "O", "O", "Zn", "O", "O", "Zn", "O", "O", "Zn", "Zn", "O", "O", "Zn", "Zn", "Zn", "Nb", "O", "O", "Nb", "Ge", "Ge", "Ge", "Ge", "Ge", "Ge", "Nb", "Nb", "Ge", "Ge", "Ge", "Ge", "Ge", "Ge", "Nb", "Nb", "Nb", "Ge", "Ge", "Ge", "Nb", "Nb", "Nb", "Ge", "Ge", "Ge", "Ge", "Ge", "Ge", "Nb", "Nb", "Nb", "Ge", "Ge", "Ge"], "cartesian_positions_angstrom": [[5.278, -5.15, -15.429], [2.062, -8.932, -15.39], [4.76, -8.039, -15.332], [0.452, -4.274, -15.254], [2.598, -6.161, -15.317], [-0.13, -7.057, -15.287], [0.997, -1.488, -15.252], [4.252, -10.827, -15.264], [3.12, -3.269, -15.23], [5.101, -6.635, -13.273], [2.258, -7.501, -13.102], [-0.491, -8.469, -13.01], [3.007, -4.891, -13.046], [3.907, -12.172, -13.048], [4.488, -9.255, -12.967], [2.026, -10.225, -12.983], [0.087, -5.756, -12.808], [1.383, -2.759, -12.537], [4.78, -8.6, -11.005], [-1.457, -8.447, -10.932], [3.224, -5.446, -10.945], [0.033, -5.603, -10.82], [1.498, -2.826, -10.584], [4.885, -6.491, -10.357], [1.555, -8.349, -10.666], [1.694, -6.493, -10.129], [4.901, -12.228, -10.112], [3.285, -11.237, -10.32], [3.123, -9.349, -10.094], [-0.143, -3.794, -10.045], [3.242, -3.696, -10.032], [0.027, -9.328, -9.985], [4.866, -6.544, -8.361], [1.642, -6.513, -8.168], [-0.04, -3.748, -8.123], [4.916, -12.198, -8.132], [3.214, -3.754, -8.076], [-0.009, -9.371, -8.059], [3.229, -9.29, -8.118], [3.272, -11.206, -7.592], [1.609, -8.381, -7.483], [3.283, -5.631, -7.521], [6.437, -5.636, -7.504], [4.837, -8.362, -7.517], [1.598, -2.838, -7.458], [0.015, -5.626, -7.475], [3.248, -11.216, -5.582], [1.616, -8.403, -5.521], [0.003, -5.609, -5.52], [4.855, -8.4, -5.557], [3.254, -5.617, -5.559], [1.614, -2.81, -5.502], [-0.016, -0.007, -5.547], [3.259, -3.736, -4.915], [-0.005, -9.345, -4.902], [4.846, -12.154, -4.909], [3.237, -9.36, -4.914], [1.63, -6.535, -4.894], [-0.015, -3.738, -4.895], [4.855, -6.548, -4.885], [3.239, -3.74, -2.929], [0.0, -9.35, -2.929], [4.858, -12.154, -2.929], [3.239, -9.35, -2.929], [1.619, -6.545, -2.929], [0.0, -3.74, -2.929], [4.858, -6.545, -2.929], [3.239, -11.219, -2.296], [1.619, -8.415, -2.296], [0.0, -5.61, -2.296], [4.858, -8.415, -2.296], [3.239, -5.61, -2.296], [1.619, -2.805, -2.296], [0.0, 0.0, -2.296], [3.239, -11.219, -0.316], [1.619, -8.415, -0.316], [0.0, -5.61, -0.316], [4.858, -8.415, -0.316], [3.239, -5.61, -0.316], [1.619, -2.805, -0.316], [0.0, 0.0, -0.316], [3.239, -3.74, 0.316], [0.0, -9.35, 0.316], [4.858, -12.154, 0.316], [3.239, -9.35, 0.316], [1.619, -6.545, 0.316], [0.0, -3.74, 0.316], [4.858, -6.545, 0.316], [3.239, -3.74, 2.296], [0.0, -9.35, 2.296], [4.858, -12.154, 2.296], [3.239, -9.35, 2.296], [1.619, -6.545, 2.296], [0.0, -3.74, 2.296], [4.858, -6.545, 2.296], [3.239, -11.219, 2.929], [1.619, -8.415, 2.929], [0.0, -5.61, 2.929], [4.858, -8.415, 2.929], [3.239, -5.61, 2.929], [1.619, -2.805, 2.929], [0.0, 0.0, 2.929], [3.233, -11.21, 4.928], [1.641, -8.421, 4.946], [0.012, -5.602, 4.922], [4.841, -8.445, 4.938], [3.223, -5.616, 4.955], [1.604, -2.798, 4.929], [0.013, 0.001, 4.956], [3.229, -3.722, 5.459], [0.032, -9.356, 5.506], [4.863, -12.123, 5.46], [3.234, -9.364, 5.584], [1.591, -6.564, 5.522], [-0.005, -3.743, 5.53], [4.856, -6.575, 5.43], [0.008, 0.019, 7.795], [3.244, -11.327, 8.131], [3.229, -5.602, 7.826], [1.613, -2.802, 8.093], [4.879, -12.136, 7.476], [3.224, -3.726, 7.48], [3.227, -9.426, 7.62], [-0.001, -3.723, 7.531], [1.634, -8.409, 8.22], [-0.018, -5.583, 8.179], [4.855, -6.548, 7.482], [0.022, -9.341, 7.556], [4.843, -8.427, 8.129], [1.596, -6.542, 7.564], [-0.335, -5.454, 10.113], [5.236, -6.225, 10.581], [1.611, -8.292, 10.172], [4.949, -8.053, 10.056], [0.526, -9.641, 11.103], [0.835, -6.726, 11.071], [1.835, -2.942, 10.092], [4.831, -4.358, 9.929], [-0.032, -3.582, 10.81], [4.407, -11.268, 11.054], [3.354, -8.872, 11.035], [3.315, -3.846, 11.144], [0.462, -0.363, 11.357], [2.445, -5.506, 11.232], [0.451, -0.678, 13.392], [-0.098, -3.502, 13.27], [-0.618, -6.26, 13.316], [1.583, -8.198, 13.384], [4.21, -7.347, 13.281], [2.554, -2.587, 13.321], [4.808, -4.509, 13.321], [3.677, -10.114, 13.424], [2.096, -5.424, 13.398], [5.522, -6.816, 15.589], [0.215, -8.676, 15.615], [5.075, -9.635, 15.602], [2.306, -10.544, 15.61], [0.684, -5.848, 15.615], [3.452, -4.961, 15.595], [1.243, -3.062, 15.61], [4.5, -12.425, 15.622], [2.891, -7.743, 15.676], [5.828, -5.423, 17.87], [0.965, -4.482, 17.891], [2.598, -9.169, 17.887], [0.449, -7.273, 17.885], [3.692, -3.542, 17.885], [5.313, -8.217, 17.886], [3.174, -6.317, 17.899], [4.801, -11.01, 17.886], [1.549, -1.661, 17.876], [1.509, -8.246, 20.119], [4.797, -4.501, 20.165], [-0.13, -3.582, 20.159], [0.445, -0.737, 20.135], [2.066, -5.41, 20.159], [3.69, -10.086, 20.145], [-0.628, -6.322, 20.183], [2.611, -2.586, 20.118], [4.26, -7.244, 20.129]]}, "structure_relaxed_in_r2scan": {"lattice_angstrom": [[-1.619, -8.415, 0.0], [6.478, -5.61, 0.0], [-2.448, -2.543, 37.738]], "species": ["Nb", "Nb", "Ge", "Nb", "Ge", "Ge", "Ge", "Ge", "Ge", "Ge", "Ge", "Nb", "Nb", "Ge", "Nb", "Ge", "Ge", "Ge", "O", "O", "O", "O", "O", "Zn", "O", "Zn", "Zn", "O", "Zn", "Zn", "Zn", "Zn", "O", "O", "O", "O", "O", "O", "O", "Zn", "Zn", "Zn", "Zn", "Zn", "Zn", "Zn", "O", "O", "O", "O", "O", "O", "O", "Zn", "Zn", "Zn", "Zn", "Zn", "Zn", "Zn", "O", "O", "O", "O", "O", "O", "O", "Zn", "Zn", "Zn", "Zn", "Zn", "Zn", "Zn", "O", "O", "O", "O", "O", "O", "O", "Zn", "Zn", "Zn", "Zn", "Zn", "Zn", "Zn", "O", "O", "O", "O", "O", "O", "O", "Zn", "Zn", "Zn", "Zn", "Zn", "Zn", "Zn", "O", "O", "O", "O", "O", "O", "O", "Zn", "Zn", "Zn", "Zn", "Zn", "Zn", "Zn", "Zn", "Zn", "Zn", "Zn", "O", "O", "O", "O", "Zn", "Zn", "O", "O", "Zn", "O", "O", "Zn", "O", "O", "Zn", "Zn", "O", "O", "Zn", "Zn", "Zn", "Nb", "O", "O", "Nb", "Ge", "Ge", "Ge", "Ge", "Ge", "Ge", "Nb", "Nb", "Ge", "Ge", "Ge", "Ge", "Ge", "Ge", "Nb", "Nb", "Nb", "Ge", "Ge", "Ge", "Nb", "Nb", "Nb", "Ge", "Ge", "Ge", "Ge", "Ge", "Ge", "Nb", "Nb", "Nb", "Ge", "Ge", "Ge"], "cartesian_positions_angstrom": [[5.266, -5.118, -15.395], [2.105, -8.937, -15.38], [4.766, -7.971, -15.315], [0.495, -4.249, -14.959], [2.61, -6.175, -15.29], [-0.114, -7.056, -15.292], [1.032, -1.464, -15.282], [4.292, -10.791, -15.215], [3.141, -3.284, -15.22], [5.204, -6.651, -13.256], [2.181, -7.486, -13.095], [-0.471, -8.468, -13.055], [3.1, -4.919, -13.011], [3.898, -12.199, -13.019], [4.417, -9.168, -12.912], [2.034, -10.255, -12.989], [0.017, -5.812, -12.733], [1.348, -2.715, -12.612], [4.781, -8.584, -10.951], [-1.469, -8.449, -10.87], [3.206, -5.468, -10.894], [0.025, -5.611, -10.81], [1.475, -2.862, -10.684], [4.887, -6.509, -10.385], [1.566, -8.374, -10.585], [1.688, -6.519, -10.114], [4.881, -12.251, -10.096], [3.275, -11.245, -10.263], [3.126, -9.359, -10.061], [-0.138, -3.797, -10.042], [3.223, -3.697, -10.041], [0.019, -9.366, -10.005], [4.862, -6.551, -8.36], [1.634, -6.513, -8.143], [-0.043, -3.752, -8.118], [4.922, -12.206, -8.108], [3.198, -3.762, -8.076], [-0.013, -9.394, -8.06], [3.234, -9.297, -8.075], [3.266, -11.22, -7.61], [1.597, -8.39, -7.498], [3.286, -5.639, -7.53], [6.438, -5.651, -7.518], [4.838, -8.358, -7.513], [1.594, -2.846, -7.449], [0.012, -5.627, -7.466], [3.246, -11.222, -5.58], [1.612, -8.408, -5.519], [0.003, -5.612, -5.504], [4.857, -8.402, -5.543], [3.255, -5.621, -5.554], [1.613, -2.816, -5.489], [-0.016, -0.013, -5.545], [3.261, -3.742, -4.92], [-0.006, -9.347, -4.906], [4.844, -12.16, -4.917], [3.235, -9.364, -4.926], [1.633, -6.54, -4.901], [-0.017, -3.741, -4.895], [4.856, -6.548, -4.888], [3.239, -3.74, -2.929], [0.0, -9.35, -2.929], [4.858, -12.154, -2.929], [3.239, -9.35, -2.929], [1.619, -6.545, -2.929], [0.0, -3.74, -2.929], [4.858, -6.545, -2.929], [3.239, -11.219, -2.296], [1.619, -8.415, -2.296], [0.0, -5.61, -2.296], [4.858, -8.415, -2.296], [3.239, -5.61, -2.296], [1.619, -2.805, -2.296], [0.0, 0.0, -2.296], [3.239, -11.219, -0.316], [1.619, -8.415, -0.316], [0.0, -5.61, -0.316], [4.858, -8.415, -0.316], [3.239, -5.61, -0.316], [1.619, -2.805, -0.316], [0.0, 0.0, -0.316], [3.239, -3.74, 0.316], [0.0, -9.35, 0.316], [4.858, -12.154, 0.316], [3.239, -9.35, 0.316], [1.619, -6.545, 0.316], [0.0, -3.74, 0.316], [4.858, -6.545, 0.316], [3.239, -3.74, 2.296], [0.0, -9.35, 2.296], [4.858, -12.154, 2.296], [3.239, -9.35, 2.296], [1.619, -6.545, 2.296], [0.0, -3.74, 2.296], [4.858, -6.545, 2.296], [3.239, -11.219, 2.929], [1.619, -8.415, 2.929], [0.0, -5.61, 2.929], [4.858, -8.415, 2.929], [3.239, -5.61, 2.929], [1.619, -2.805, 2.929], [0.0, 0.0, 2.929], [3.236, -11.215, 4.909], [1.646, -8.434, 4.932], [0.011, -5.611, 4.91], [4.838, -8.457, 4.927], [3.223, -5.627, 4.936], [1.605, -2.809, 4.913], [0.012, -0.008, 4.945], [3.237, -3.73, 5.47], [0.037, -9.366, 5.514], [4.859, -12.126, 5.482], [3.235, -9.381, 5.618], [1.59, -6.574, 5.533], [-0.004, -3.75, 5.541], [4.854, -6.586, 5.447], [0.014, -0.005, 7.792], [3.241, -11.38, 8.226], [3.216, -5.625, 7.84], [1.625, -2.832, 8.1], [4.874, -12.155, 7.486], [3.234, -3.756, 7.472], [3.226, -9.477, 7.641], [-0.003, -3.741, 7.529], [1.642, -8.44, 8.234], [-0.024, -5.601, 8.197], [4.849, -6.569, 7.496], [0.025, -9.368, 7.548], [4.833, -8.461, 8.149], [1.584, -6.57, 7.563], [-0.284, -5.445, 10.132], [5.136, -6.185, 10.48], [1.603, -8.298, 10.18], [4.942, -8.054, 10.063], [0.449, -9.6, 11.079], [0.947, -6.67, 11.082], [1.848, -2.939, 10.081], [4.85, -4.268, 9.978], [-0.01, -3.558, 10.806], [4.463, -11.28, 11.116], [3.356, -8.84, 11.1], [3.325, -3.709, 11.239], [0.348, -0.42, 11.358], [2.592, -5.492, 11.248], [0.402, -0.619, 13.367], [-0.052, -3.528, 13.264], [-0.664, -6.25, 13.326], [1.657, -8.146, 13.362], [4.237, -7.424, 13.344], [2.53, -2.47, 13.348], [4.809, -4.429, 13.41], [3.633, -10.134, 13.483], [2.167, -5.4, 13.363], [5.548, -6.778, 15.628], [0.192, -8.644, 15.614], [5.059, -9.625, 15.646], [2.276, -10.493, 15.668], [0.692, -5.823, 15.622], [3.434, -4.947, 15.63], [1.231, -3.044, 15.638], [4.498, -12.389, 15.676], [2.887, -7.721, 15.716], [5.806, -5.405, 17.907], [0.959, -4.474, 17.917], [2.575, -9.145, 17.927], [0.438, -7.239, 17.925], [3.693, -3.532, 17.91], [5.304, -8.194, 17.929], [3.176, -6.288, 17.934], [4.801, -10.98, 17.92], [1.546, -1.624, 17.893], [1.489, -8.232, 20.149], [4.809, -4.468, 20.241], [-0.111, -3.565, 20.172], [0.431, -0.729, 20.17], [2.067, -5.391, 20.224], [3.692, -10.06, 20.175], [-0.672, -6.305, 20.247], [2.621, -2.554, 20.143], [4.231, -7.224, 20.165]]}}, {"contact_face": "(0001)", "contact_strains_percent": [-0.6, -0.6], "area_angstrom2": 63.6, "formula": "Ge31Nb19O60Zn56", "electron_barrier_eV": -0.64, "hole_barrier_eV": 3.14, "interface_energy_J_per_m2": 1.03, "rough_electron_barrier_at_the_opposite_face_eV": 0.37, "depth_of_the_deepest_atom_whose_bonding_differs_from_the_bulks_angstrom": 5.5, "k_mesh": [4, 4, 1], "largest_force_eV_per_angstrom": 0.084, "relaxation_settled": true, "thickest_mixed_layer_angstrom": 0.2, "contact_atoms": 50, "contact_atoms_over_3.6_angstrom_from_the_semiconductors": 27, "structure_from_the_learned_potential": {"lattice_angstrom": [[-1.619, 8.415, 0.0], [-6.478, -5.61, 0.0], [-1.947, 2.079, 35.209]], "species": ["Nb", "Nb", "Nb", "Ge", "Ge", "Ge", "Ge", "Ge", "Ge", "Ge", "Ge", "Ge", "Nb", "Nb", "Nb", "Ge", "Ge", "Ge", "O", "O", "O", "O", "O", "Zn", "O", "Zn", "Zn", "O", "Zn", "Zn", "Zn", "Zn", "O", "O", "O", "O", "O", "O", "O", "Zn", "Zn", "Zn", "Zn", "Zn", "Zn", "Zn", "O", "O", "O", "O", "O", "O", "O", "Zn", "Zn", "Zn", "Zn", "Zn", "Zn", "Zn", "O", "O", "O", "O", "O", "O", "O", "Zn", "Zn", "Zn", "Zn", "Zn", "Zn", "Zn", "O", "O", "O", "O", "O", "O", "O", "Zn", "Zn", "Zn", "Zn", "Zn", "Zn", "Zn", "O", "O", "O", "O", "O", "O", "O", "Zn", "Zn", "Zn", "Zn", "Zn", "Zn", "Zn", "O", "O", "O", "O", "O", "O", "O", "Zn", "Zn", "Zn", "Zn", "Zn", "Zn", "Zn", "Zn", "O", "Zn", "Zn", "O", "O", "Zn", "Zn", "Zn", "O", "O", "Zn", "O", "O", "O", "O", "Nb", "Nb", "O", "O", "Nb", "Ge", "Nb", "Nb", "Nb", "Ge", "Ge", "Nb", "Ge", "Ge", "Ge", "Ge", "Ge", "Ge", "Ge", "Ge", "Ge", "Ge", "Nb", "Nb", "Nb", "Ge", "Ge", "Ge", "Ge", "Ge", "Ge", "Nb", "Nb", "Nb"], "cartesian_positions_angstrom": [[-3.116, -1.914, -15.409], [-1.479, 2.782, -15.379], [-6.308, 1.879, -15.36], [-0.925, -0.018, -15.35], [-3.683, 0.975, -15.242], [-1.998, 5.589, -15.329], [-4.19, 3.739, -15.243], [-5.224, -3.756, -15.229], [-5.758, -1.04, -15.222], [-2.057, -0.942, -13.263], [-2.504, 1.829, -13.051], [-7.348, 0.87, -13.165], [-4.656, -0.015, -12.885], [-6.392, -4.863, -13.022], [-3.046, 4.807, -13.01], [-7.005, -1.882, -13.01], [-5.025, 2.927, -12.691], [-4.625, -2.816, -12.539], [-3.17, 5.47, -10.981], [-3.438, -0.05, -10.888], [-6.489, -5.465, -10.95], [-4.9, 2.816, -10.701], [-4.758, -2.842, -10.571], [-1.676, -0.921, -10.365], [-1.658, 2.799, -10.423], [-6.567, 1.897, -10.143], [-3.266, 1.796, -10.116], [-6.31, 0.067, -10.775], [-6.498, -3.707, -10.038], [-1.473, 4.697, -10.176], [-4.71, 4.652, -10.013], [-4.879, -0.957, -9.924], [-1.632, -0.936, -8.356], [-4.817, 4.671, -8.09], [-3.274, 1.835, -8.133], [-6.512, 1.889, -8.179], [-6.463, -3.749, -8.085], [-4.852, -0.959, -8.012], [-1.593, 4.736, -8.183], [-6.48, 0.034, -7.473], [-1.648, 2.839, -7.585], [-0.051, -0.021, -7.528], [-3.191, -0.018, -7.499], [-3.198, 5.656, -7.528], [-4.876, 2.776, -7.494], [-4.844, -2.851, -7.441], [-4.855, -2.814, -5.487], [-6.478, 0.013, -5.518], [-3.222, -0.005, -5.54], [-4.863, 2.802, -5.531], [-0.016, -0.006, -5.564], [-1.629, 2.816, -5.581], [-3.23, 5.622, -5.565], [-6.503, -3.739, -4.912], [-1.62, 4.667, -4.906], [-4.854, -0.93, -4.903], [-6.49, 1.884, -4.895], [-1.616, -0.941, -4.887], [-3.23, 1.873, -4.91], [-4.839, 4.672, -4.9], [-6.478, -3.74, -2.929], [-1.619, 4.675, -2.929], [-4.858, -0.935, -2.929], [-6.478, 1.87, -2.929], [-1.619, -0.935, -2.929], [-3.239, 1.87, -2.929], [-4.858, 4.675, -2.929], [-4.858, -2.805, -2.296], [-6.478, 0.0, -2.296], [-3.239, 0.0, -2.296], [-4.858, 2.805, -2.296], [0.0, 0.0, -2.296], [-1.619, 2.805, -2.296], [-3.239, 5.61, -2.296], [-4.858, -2.805, -0.316], [-6.478, 0.0, -0.316], [-3.239, 0.0, -0.316], [-4.858, 2.805, -0.316], [0.0, 0.0, -0.316], [-1.619, 2.805, -0.316], [-3.239, 5.61, -0.316], [-6.478, -3.74, 0.316], [-1.619, 4.675, 0.316], [-4.858, -0.935, 0.316], [-6.478, 1.87, 0.316], [-1.619, -0.935, 0.316], [-3.239, 1.87, 0.316], [-4.858, 4.675, 0.316], [-6.478, -3.74, 2.296], [-1.619, 4.675, 2.296], [-4.858, -0.935, 2.296], [-6.478, 1.87, 2.296], [-1.619, -0.935, 2.296], [-3.239, 1.87, 2.296], [-4.858, 4.675, 2.296], [-4.858, -2.805, 2.929], [-6.478, 0.0, 2.929], [-3.239, 0.0, 2.929], [-4.858, 2.805, 2.929], [0.0, 0.0, 2.929], [-1.619, 2.805, 2.929], [-3.239, 5.61, 2.929], [-4.856, -2.844, 4.956], [-6.52, -0.035, 4.954], [-3.273, 0.042, 4.895], [-4.846, 2.782, 4.951], [0.001, -0.045, 4.927], [-1.596, 2.88, 4.886], [-3.229, 5.655, 4.945], [-6.525, -3.768, 5.477], [-1.665, 4.682, 5.78], [-4.866, -0.938, 5.478], [-6.461, 1.837, 5.55], [-1.67, -0.881, 5.692], [-3.202, 1.906, 5.653], [-4.814, 4.663, 5.242], [-6.656, -0.277, 7.84], [-6.483, -3.974, 7.493], [-1.951, 2.176, 7.708], [-4.827, -3.056, 7.969], [-6.445, 1.688, 7.583], [-4.828, -1.128, 7.512], [-6.693, -5.927, 7.785], [-3.024, -0.323, 7.759], [-2.864, 5.012, 8.155], [-4.72, 4.391, 8.651], [-1.096, -1.592, 9.047], [-4.972, 2.399, 8.687], [-3.307, 1.279, 9.137], [-7.235, -0.986, 9.614], [-5.222, -3.059, 9.932], [-0.93, 0.745, 10.87], [-6.034, -1.605, 10.849], [-5.306, 4.499, 10.874], [-4.727, -0.223, 11.008], [-3.439, 5.11, 11.07], [-2.647, 7.034, 10.98], [-6.464, 2.12, 10.956], [-2.888, 0.701, 11.01], [-6.706, -4.575, 12.94], [-5.051, 0.225, 13.125], [-2.925, 2.189, 13.071], [-7.309, -1.718, 13.039], [-3.419, 4.885, 13.182], [-4.493, -2.603, 13.062], [-2.429, -0.798, 13.169], [-7.682, 1.051, 13.142], [-5.495, 2.991, 13.119], [-4.529, 3.96, 15.42], [-6.136, -0.737, 15.354], [-1.266, 0.211, 15.309], [-3.927, 1.124, 15.366], [-5.572, -3.584, 15.302], [-2.32, 5.78, 15.411], [-6.661, 2.078, 15.352], [-1.799, 2.99, 15.38], [-3.441, -1.705, 15.406], [-6.426, 0.643, 17.612], [-1.541, 1.566, 17.618], [-3.203, -3.106, 17.661], [-2.023, 4.41, 17.658], [-3.663, -0.255, 17.619], [-5.287, -4.93, 17.628], [-4.249, 2.513, 17.64], [-5.853, -2.152, 17.608], [-0.98, -1.196, 17.629]]}, "structure_relaxed_in_r2scan": {"lattice_angstrom": [[-1.619, 8.415, 0.0], [-6.478, -5.61, 0.0], [-1.945, 2.088, 35.226]], "species": ["Nb", "Nb", "Nb", "Ge", "Ge", "Ge", "Ge", "Ge", "Ge", "Ge", "Ge", "Ge", "Nb", "Nb", "Nb", "Ge", "Ge", "Ge", "O", "O", "O", "O", "O", "Zn", "O", "Zn", "Zn", "O", "Zn", "Zn", "Zn", "Zn", "O", "O", "O", "O", "O", "O", "O", "Zn", "Zn", "Zn", "Zn", "Zn", "Zn", "Zn", "O", "O", "O", "O", "O", "O", "O", "Zn", "Zn", "Zn", "Zn", "Zn", "Zn", "Zn", "O", "O", "O", "O", "O", "O", "O", "Zn", "Zn", "Zn", "Zn", "Zn", "Zn", "Zn", "O", "O", "O", "O", "O", "O", "O", "Zn", "Zn", "Zn", "Zn", "Zn", "Zn", "Zn", "O", "O", "O", "O", "O", "O", "O", "Zn", "Zn", "Zn", "Zn", "Zn", "Zn", "Zn", "O", "O", "O", "O", "O", "O", "O", "Zn", "Zn", "Zn", "Zn", "Zn", "Zn", "Zn", "Zn", "O", "Zn", "Zn", "O", "O", "Zn", "Zn", "Zn", "O", "O", "Zn", "O", "O", "O", "O", "Nb", "Nb", "O", "O", "Nb", "Ge", "Nb", "Nb", "Nb", "Ge", "Ge", "Nb", "Ge", "Ge", "Ge", "Ge", "Ge", "Ge", "Ge", "Ge", "Ge", "Ge", "Nb", "Nb", "Nb", "Ge", "Ge", "Ge", "Ge", "Ge", "Ge", "Nb", "Nb", "Nb"], "cartesian_positions_angstrom": [[-3.09, -1.908, -15.448], [-1.461, 2.78, -15.363], [-6.272, 1.934, -15.327], [-0.893, -0.0, -15.36], [-3.672, 1.01, -15.246], [-1.952, 5.626, -15.331], [-4.142, 3.805, -15.225], [-5.18, -3.745, -15.196], [-5.724, -1.082, -15.219], [-2.095, -0.905, -13.316], [-2.5, 1.821, -13.047], [-7.214, 0.832, -13.178], [-4.632, -0.06, -12.902], [-6.386, -4.888, -13.024], [-3.002, 4.91, -12.972], [-7.03, -1.894, -12.992], [-5.077, 3.132, -12.676], [-4.653, -2.784, -12.465], [-3.178, 5.495, -10.929], [-3.42, -0.073, -10.854], [-6.483, -5.502, -10.918], [-4.921, 2.819, -10.731], [-4.774, -2.859, -10.521], [-1.669, -0.922, -10.375], [-1.664, 2.793, -10.3], [-6.564, 1.888, -10.12], [-3.28, 1.785, -10.15], [-6.316, 0.056, -10.704], [-6.505, -3.738, -10.026], [-1.467, 4.693, -10.168], [-4.715, 4.642, -9.994], [-4.871, -0.965, -9.908], [-1.636, -0.939, -8.342], [-4.813, 4.664, -8.067], [-3.305, 1.819, -8.139], [-6.514, 1.887, -8.148], [-6.463, -3.768, -8.055], [-4.855, -0.969, -7.983], [-1.6, 4.743, -8.156], [-6.48, 0.026, -7.472], [-1.664, 2.827, -7.64], [-0.06, -0.033, -7.52], [-3.194, -0.023, -7.504], [-3.2, 5.66, -7.521], [-4.878, 2.772, -7.484], [-4.849, -2.86, -7.439], [-4.858, -2.82, -5.474], [-6.479, 0.008, -5.502], [-3.222, -0.008, -5.53], [-4.864, 2.797, -5.514], [-0.019, -0.011, -5.544], [-1.634, 2.81, -5.598], [-3.233, 5.619, -5.546], [-6.512, -3.738, -4.925], [-1.621, 4.656, -4.918], [-4.853, -0.934, -4.91], [-6.492, 1.879, -4.899], [-1.619, -0.944, -4.888], [-3.226, 1.871, -4.92], [-4.842, 4.669, -4.904], [-6.478, -3.74, -2.929], [-1.619, 4.675, -2.929], [-4.858, -0.935, -2.929], [-6.478, 1.87, -2.929], [-1.619, -0.935, -2.929], [-3.239, 1.87, -2.929], [-4.858, 4.675, -2.929], [-4.858, -2.805, -2.296], [-6.478, 0.0, -2.296], [-3.239, 0.0, -2.296], [-4.858, 2.805, -2.296], [0.0, 0.0, -2.296], [-1.619, 2.805, -2.296], [-3.239, 5.61, -2.296], [-4.858, -2.805, -0.316], [-6.478, 0.0, -0.316], [-3.239, 0.0, -0.316], [-4.858, 2.805, -0.316], [0.0, 0.0, -0.316], [-1.619, 2.805, -0.316], [-3.239, 5.61, -0.316], [-6.478, -3.74, 0.316], [-1.619, 4.675, 0.316], [-4.858, -0.935, 0.316], [-6.478, 1.87, 0.316], [-1.619, -0.935, 0.316], [-3.239, 1.87, 0.316], [-4.858, 4.675, 0.316], [-6.478, -3.74, 2.296], [-1.619, 4.675, 2.296], [-4.858, -0.935, 2.296], [-6.478, 1.87, 2.296], [-1.619, -0.935, 2.296], [-3.239, 1.87, 2.296], [-4.858, 4.675, 2.296], [-4.858, -2.805, 2.929], [-6.478, 0.0, 2.929], [-3.239, 0.0, 2.929], [-4.858, 2.805, 2.929], [0.0, 0.0, 2.929], [-1.619, 2.805, 2.929], [-3.239, 5.61, 2.929], [-4.859, -2.854, 4.951], [-6.514, -0.036, 4.929], [-3.281, 0.035, 4.868], [-4.862, 2.781, 4.928], [-0.01, -0.05, 4.914], [-1.604, 2.881, 4.879], [-3.223, 5.642, 4.936], [-6.546, -3.78, 5.493], [-1.655, 4.681, 5.797], [-4.866, -0.936, 5.5], [-6.476, 1.832, 5.566], [-1.673, -0.894, 5.708], [-3.222, 1.888, 5.659], [-4.813, 4.658, 5.235], [-6.661, -0.261, 7.874], [-6.502, -3.931, 7.503], [-1.973, 2.331, 7.686], [-4.815, -3.014, 7.974], [-6.45, 1.719, 7.58], [-4.824, -1.091, 7.516], [-6.674, -5.88, 7.877], [-3.011, -0.218, 7.716], [-2.824, 5.057, 8.202], [-4.723, 4.429, 8.648], [-1.062, -1.571, 9.059], [-4.963, 2.429, 8.672], [-3.295, 1.345, 9.155], [-7.226, -0.969, 9.658], [-5.183, -3.055, 9.932], [-0.916, 0.758, 10.879], [-6.014, -1.609, 10.883], [-5.296, 4.53, 10.857], [-4.605, -0.304, 10.985], [-3.466, 5.133, 11.044], [-2.608, 7.058, 11.031], [-6.365, 2.046, 11.022], [-2.876, 0.753, 10.988], [-6.702, -4.58, 12.927], [-5.013, 0.218, 13.08], [-2.904, 2.212, 13.061], [-7.324, -1.698, 13.06], [-3.427, 4.916, 13.189], [-4.516, -2.6, 13.079], [-2.375, -0.792, 13.183], [-7.684, 1.044, 13.167], [-5.448, 3.004, 13.128], [-4.506, 3.986, 15.432], [-6.123, -0.729, 15.343], [-1.252, 0.23, 15.303], [-3.89, 1.119, 15.339], [-5.542, -3.572, 15.31], [-2.295, 5.791, 15.418], [-6.652, 2.103, 15.342], [-1.766, 2.99, 15.382], [-3.415, -1.692, 15.417], [-6.424, 0.656, 17.608], [-1.516, 1.562, 17.626], [-3.176, -3.093, 17.667], [-2.0, 4.415, 17.65], [-3.636, -0.226, 17.599], [-5.272, -4.91, 17.645], [-4.232, 2.524, 17.649], [-5.814, -2.134, 17.621], [-0.955, -1.198, 17.637]]}}], "notes_on_the_results": {"notes": ["at electron barriers under 0.37 eV the Fermi level is inside r²SCAN's own conduction band, whose electrons may hold the barrier up", "the search could add or remove atoms at the chemical potentials given, as if from a reservoir, and the interface energy includes what that gained; had the two crystals been their only source, with pure elements left over, the same cells would give 1.99 J/m², or less if those elements reacted in turn"]}, "run_times": ["structure search with the learned potential PET-MAD, 2 runs (166 to 180 atoms): 965 to 1,004 s each on 16 vCPUs (AMD EPYC).", "r²SCAN relaxation in our DFT code, 2 runs (166 to 180 atoms): 279 to 327 s each on 16 vCPUs (AMD EPYC).", "r²SCAN single point in our DFT code (180 atoms): 1,522 s on 16 vCPUs (AMD EPYC).", "r²SCAN single point in our DFT code (166 atoms): 208 s on 16 vCPUs (AMD EPYC)."]}